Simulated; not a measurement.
{"formula": "Sr2NiIrO6", "space_group": "Fm-3m", "property": "band gap", "method": {"name": "HSE06, without phonons or spin–orbit coupling", "program": "dft", "known_error": "In our tests on 44 magnetic insulators of 3d metals, HSE06 missed the measured gap, mostly an edge of absorption, by 0.7 eV on average, and was usually too wide."}, "notes": ["Whether the gap is direct is judged in the zone of the magnetic cell, which is 4 times as large as the crystal's primitive cell and folds its bands.", "Spin–orbit coupling, which is left out, may change this gap.", "An atomic sphere holds only a third to three quarters of a 4d or 5d ion's spin.", "The remaining notes are on the crystal's structure and ground state.", "The magnetic orders were compared without spin–orbit coupling, which is strong on Ir, and can change which is lowest.", "r²SCAN+U can choose the wrong magnetic order, or give one to a crystal that really has none."], "caution": "Some of these results are doubtful; see the notes after them.", "values": {"band_gap_eV": 1.81, "gap_type": "indirect", "least_direct_gap_eV": 1.89, "band_gap_with_spin_orbit_eV": null, "sizes_of_the_largest_moments_within_atomic_spheres_μB": {"Ni": 1.74, "Ir": 1.25, "O": 0.21}}, "structure": {"cell": {"a": 7.871}, "sites": [["Sr", "8c", 0.25, 0.25, 0.25], ["Ni", "4a", 0, 0, 0], ["Ir", "4b", 0.5, 0.5, 0.5], ["O", "24e", 0.2562, 0, 0]], "relaxed_in": "r²SCAN+U (U = 2.4 eV on Ni)", "starting_structure": "a calculated one from the Open Quantum Materials Database"}, "ground_state": {"method": "r²SCAN+U", "program": "dft", "energy_above_hull_meV_per_atom": 8, "band_gap_eV": 0.64, "band_gap_with_spin_orbit_eV": 0.63, "magnetic_order": "antiferromagnetic"}, "notes_on_the_results": {"notes": ["HSE06 can hold up moments and open a false gap in a compound of a 4d or 5d metal that is really a metal, as many ruthenates and molybdates are.", "HSE06 with spin–orbit coupling isn't set up here for magnets. The change that the coupling makes in r²SCAN+U would leave a gap of 1.80 eV, but what it does to this partly filled shell there needn't hold in HSE06.", "The remaining notes are on the crystal's structure and ground state.", "The crystal lies 8 meV per atom above another structure of this formula, one from the Materials Project in space group I4/m.", "In its magnetic order, a distortion shifts atoms by up to 0.01 Å, which is averaged out in the structure that is given."]}, "run_times": {"this_property": ["HSE06 single point with band energies (40 atoms, 16 k-points, bands at 4 k-points, spin-polarised): 47 s on 32 vCPUs (AMD EPYC)."]}}